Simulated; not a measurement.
{"formula": "YFeAl4", "space_group": "P2_1/m", "property": "plasma frequency and Fermi velocity", "method": {"name": "r²SCAN", "program": "The DFT code and BoltzTraP2 26.3.1", "known_error": "In our tests on 28 metals, its plasma frequencies missed the measured ones by 13% in the median and were mostly too high, most of all in the magnets Fe and FeSn, at 1.7 and 2.6 times the measured."}, "notes": ["BoltzTraP2 interpolated the bands from 7751 irreducible k-points. The sums over the Fermi surface are at 300 K, without spin–orbit coupling. The plasma frequency is Drude's, unscreened. All electrons are taken to have one mean free path λ, which isn't calculated. Correlations that make electrons heavier are left out.", "These are the figures of the magnetic order that is given, and can change much with that order.", "The remaining notes are on the crystal's structure and ground state.", "r²SCAN puts the magnetic metals Cr, Fe and Co too low in energy beside many of their compounds, so one that has been made can seem unstable, most of all where that element is among its competing phases.", "r²SCAN can give a metal moments that are too large, or that the real one lacks, and can choose the wrong order."], "caution": "The crystal's structure or ground state is in some doubt; see the notes after the results.", "structure": {"cell": {"a": 4.107, "b": 6.486, "c": 8.064, "beta": 103.5}, "sites": [["Y", "2e", 0.3923, 0.25, 0.7617], ["Fe", "2e", 0.6913, 0.25, 0.4522], ["Al", "2a", 0, 0, 0], ["Al", "2e", 0.5716, 0.25, 0.1536], ["Al", "4f", 0.1639, 0.0531, 0.3708]], "relaxed_in": "r²SCAN", "starting_structure": "a calculated one from the Alexandria database"}, "values": {"plasma_frequency_eV": 2.16, "rms_fermi_velocity_1e5_m_per_s": 3.19, "resistivity_times_mean_free_path_1e-16_ohm_m2": 36.7, "lowest_plasma_frequency_eV": 1.94, "highest_plasma_frequency_eV": 2.32, "resistivity_times_mean_free_path_along_best_axis_1e-16_ohm_m2": 33.4, "resistivity_times_mean_free_path_along_worst_axis_1e-16_ohm_m2": 41.6}, "ground_state": {"method": "r²SCAN", "program": "dft", "energy_above_hull_meV_per_atom": 98, "magnetic_order": "antiferromagnetic"}, "notes_on_the_results": {"notes": ["The plasma frequency is 2.32 eV along b, 2.21 at 14° from a and 1.94 at 14° from the normal to the ab plane, with a root mean square of 2.16. On their own k-mesh, these sums have 0.31 states per eV and atom at the Fermi level.", "The resistivity times λ is 33.4 × 10⁻¹⁶ Ω m² at 13° from a, 36.1 along b and 41.6 at 13° from the normal to the ab plane, with a harmonic mean of 36.7.", "The remaining notes are on the crystal's structure and ground state.", "The crystal's relaxation began in space group Cmcm with 12 atoms in the primitive cell, and didn't keep that symmetry.", "Another structure of this formula, one from Alexandria in space group Pmma, lies 56 meV per atom below the crystal.", "Against the structure on which the magnetic orders were first compared, the lowest one's relaxation strains the crystal by up to 3.0% and shifts atoms by up to 0.15 Å."]}, "run_times": {"this_property": ["r²SCAN single point with band energies, 31 runs (24 atoms, 210 k-points, spin-polarised): from 73 s (bands at 63 k-points) to 3.3 min (bands at 516 k-points) on 16 vCPUs (Intel Xeon), summing to 66 min.", "BoltzTraP2, band interpolation and Boltzmann transport, 5 runs (24 atoms, 16 bands): from 2 s (63 irreducible k-points) to 44 s (2,865 irreducible k-points) on 4 vCPUs (AMD EPYC), summing to 56 s.", "BoltzTraP2, band interpolation and Boltzmann transport (24 atoms, 16 bands, 7,751 irreducible k-points): 2.6 min on 32 vCPUs (AMD EPYC).", "Together these used 19 vCPU-hours."]}}